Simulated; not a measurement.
{"formula": "RbCu2H3", "space_group": "Cmcm", "property": "electric field gradients and quadrupole couplings", "method": {"name": "r²SCAN", "program": "dft", "known_error": "In our tests on 74 crystals, 83 quadrupole couplings of various elements lay typically 10% from the measured ones, and within 25% four times in five, though small ones can be far off."}, "notes": ["The gradients are for atoms at rest. Vzz is the tensor's principal value of largest size. A coupling is the size of eQVzz/h, for the isotope's tabulated quadrupole moment Q (Stone, IAEA, INDC(NDS)-0833, 2021). A site's number counts its element's sites in the structure's order.", "Our tests had no ²H.", "The remaining notes are on the crystal's structure and ground state.", "The gap in r²SCAN is typically 20 to 30% too narrow, by our tests."], "caution": "Some of these results are doubtful; see the notes after them.", "values": {"sites": {"Rb": {"Vzz_1e21_V_per_m2": 2.43, "asymmetry": 0.99, "isotope": "87Rb", "quadrupole_coupling_size_MHz": 7.85, "highest_NQR_line_MHz": 4.52}, "Cu": {"Vzz_1e21_V_per_m2": 7.45, "asymmetry": 0.98, "isotope": "63Cu", "quadrupole_coupling_size_MHz": 39.6, "highest_NQR_line_MHz": 22.8}, "H1": {"Vzz_1e21_V_per_m2": -0.26, "asymmetry": 0.17, "isotope": "2H", "quadrupole_coupling_size_MHz": 0.018, "highest_NQR_line_MHz": 0.014}, "H2": {"Vzz_1e21_V_per_m2": -0.56, "asymmetry": 0.02, "isotope": "2H", "quadrupole_coupling_size_MHz": 0.039, "highest_NQR_line_MHz": 0.029}}}, "structure": {"cell": {"a": 7.88, "b": 10.208, "c": 4.689}, "sites": [["Rb", "4c", 0, 0.1871, 0.25], ["Cu", "8e", 0.3441, 0, 0], ["H", "4c", 0, 0.5717, 0.25], ["H", "8g", 0.2342, 0.9207, 0.25]], "relaxed_in": "r²SCAN", "starting_structure": "a calculated one, made by putting other elements into a structure from the Materials Project or the Crystallography Open Database and relaxing it with the learned potential PET-OMat"}, "ground_state": {"method": "r²SCAN", "program": "dft", "energy_above_hull_meV_per_atom": 37, "magnetic_order": "none"}, "notes_on_the_results": {"notes": ["By Löwdin's projections, Cu's d orbitals hold 9.83 electrons, and dxy + dx²−y² − (dxz + dyz)/2 − dz² is −0.03, with z along the axis of Vzz. These counts move charge from anions to cations, so they compare only between sites with like neighbours, and to about 0.03 electron. A positive imbalance makes Vzz more positive, but uneven p orbitals, which aren't counted, often outweigh it.", "Where the asymmetry is near 1, Vzz's sign and axis say little."]}, "run_times": {"this_property": ["r²SCAN single point with electric field gradients (12 atoms, 200 k-points): 16 s on 4 vCPUs (Intel Xeon).", "r²SCAN single point (12 atoms, 200 k-points): 18 s on 4 vCPUs (Intel Xeon).", "Together these used 2.3 vCPU-minutes."]}}